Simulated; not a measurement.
{"formula": "La2Pd3Zn4In", "space_group": "P-4m2", "property": "Bader charges", "method": {"name": "r²SCAN, with Bader's analysis of the density", "program": "our DFT code", "known_error": "In our tests on over 100 crystals, our DFT code's and VASP's mean charges of an element differed by 0.01 e in the median, and by about 0.3 e at most, in perchlorates, where our DFT code's match a calculation with all the electrons."}, "notes": ["Sites are numbered by element in the order of the structure's list, and are given only where an element's atoms differ by 0.05 e or more.", "A Bader charge is not an oxidation state: in a salt it's usually smaller, and in an alloy it also counts how the atoms share the space.", "Our own script averages the atoms' charges, and gives any maximum of the density on a bond between two like atoms of a non-metal or metalloid to those atoms.", "Electrons between the atoms, as in an electride, count as an atom's unless the density has a maximum there."], "values": {"mean_charges_e": {"La": 1.56, "Pd": -0.99, "Zn": -0.04, "In": 0.01}, "charges_of_unlike_sites_e": {"Pd1": -0.83, "Pd2": -1.07, "Zn1": 0.12, "Zn2": 0.11, "Zn3": -0.19}, "mean_basin_volumes_Å3": {"La": 22.7, "Pd": 22.9, "Zn": 16.2, "In": 21.7}}, "structure": {"cell": {"a": 4.208, "c": 11.334}, "sites": [["La", "2g", 0, 0.5, 0.2602], ["Pd", "1a", 0, 0, 0], ["Pd", "2g", 0, 0.5, 0.6307], ["Zn", "1c", 0.5, 0.5, 0.5], ["Zn", "1d", 0, 0, 0.5], ["Zn", "2g", 0, 0.5, 0.8559], ["In", "1b", 0.5, 0.5, 0]], "relaxed_in": "r²SCAN", "starting_structure": "a calculated one from the Alexandria database"}, "ground_state": {"method": "r²SCAN", "program": "our DFT code", "energy_above_hull_meV_per_atom": 56, "magnetic_order": "none"}, "run_times": {"this_property": ["Our DFT code, r²SCAN single point with Bader charges (10 atoms, 432 k-points): 43 s on 4 vCPUs (AMD EPYC)."]}}